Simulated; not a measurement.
{"formula": "CrAs", "space_group": "P6_3/mmc", "property": "the elastic constants, and the bulk, shear and Young's moduli", "method": {"name": "small strains, starting from the crystal as relaxed in BLYP", "program": "our DFT code", "run_in": "BLYP", "as_run": ["Our DFT code strained the relaxed crystal, in BLYP."], "in_general": "The cell is strained slightly along each independent direction, its atoms are relaxed, and the elastic constants are read from the stresses, in the ground state's own method and magnetic order. The moduli are Hill's means for a dense polycrystal at 0 K. They say how a perfect crystal gives at first, and nothing of when it yields or breaks. Our DFT code, VASP or ABINIT gives the forces and stresses, and our own scripts fit the constants to them. Outside our DFT code they also relax the atoms, and they correct VASP's stress for its cutoff."}, "notes": ["Our DFT code strained the relaxed crystal, in BLYP."], "structure": {"cell": {"a": 3.841, "c": 5.426}, "sites": [["Cr", "2a", 0, 0, 0], ["As", "2c", "1/3", "2/3", 0.25]], "relaxed_in": "BLYP", "starting_structure": "a measured one from the Crystallography Open Database"}, "values": {"bulk_modulus_in_GPa": 88, "shear_modulus_in_GPa": 57, "Young's_modulus_in_GPa": 141}, "notes_on_the_results": {"notes": ["Elastic constants in GPa (atoms relaxed under strains of about 2%, x along a and y in the plane of a and b, averaged over magnetic domains): C₁₁ = 155, C₁₂ = 56.3, C₁₃ = 60.8, C₃₃ = 125, C₄₄ = 82.4.", "A polycrystal, by Hill's mean: bulk modulus 87.6 GPa, shear modulus 57.1 GPa, Young's modulus 141 GPa, Poisson's ratio 0.23."]}, "run_times": {"this_calculation": ["Our DFT code, BLYP relaxation in a fixed cell for the elastic constants, 7 runs (8 atoms, 2,340 k-points, spin-polarised): from 53 s (1 step) to 7.9 min (3 steps) on 16 vCPUs, summing to 32 min."]}}